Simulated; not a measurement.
{"formula": "Rb2NbCl5F", "space_group": "I4mm", "property": "band gap", "method": {"name": "HSE06, without phonons or spin–orbit coupling", "program": "dft", "known_error": "In our one test on a magnet of a 4d or 5d metal HSE06's gap was about 2 eV wider than the measured one, and in 44 magnetic insulators of 3d metals it missed by 0.7 eV on average."}, "notes": ["Whether the gap is direct is judged in the zone of the magnetic cell, which is twice as large as the crystal's primitive cell and folds its bands.", "An atomic sphere holds only a third to three quarters of a 4d or 5d ion's spin.", "The remaining notes are on the crystal's structure and ground state.", "r²SCAN+rVV10 can choose the wrong magnetic order, or give one to a crystal that really has none."], "values": {"band_gap_eV": 2.08, "gap_type": "direct", "least_direct_gap_eV": 2.08, "sizes_of_the_largest_moments_within_atomic_spheres_μB": {"Nb": 0.42}}, "structure": {"cell": {"a": 7.217, "c": 9.234}, "sites": [["Rb", "4b", 0, 0.5, 0], ["Nb", "2a", 0, 0, 0.2509], ["Cl", "2a", 0, 0, 0.9931], ["Cl", "8c", 0.2401, 0.2401, 0.2498], ["F", "2a", 0, 0, 0.4561]], "relaxed_in": "r²SCAN+rVV10", "starting_structure": "a calculated one from the Alexandria database"}, "ground_state": {"method": "r²SCAN+rVV10", "program": "dft", "energy_above_hull_meV_per_atom": 7, "band_gap_eV": 0.86, "magnetic_order": "antiferromagnetic"}, "run_times": {"this_property": ["HSE06 single point with band energies (18 atoms, 16 k-points, bands at 3 k-points, spin-polarised): 33 s on 16 vCPUs (AMD EPYC)."]}}